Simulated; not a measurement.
{"formula": "BiO(IO3)", "space_group": "Pca2_1", "property": "relaxed structure and ground state", "method": {"name": "PBE+D3", "program": "dft", "in_general": "The crystal is relaxed with density functional theory in a plane-wave PAW code, using PBE+D3, with spin. That is PBE, a GGA functional, with the D3(BJ) correction for dispersion forces. DFT starts from a learned potential's guess (PET-MAD or PET-OMat) where that lies near the starting structure, and from the starting structure too where the guess goes far. A few collinear magnetic orders are tried wherever a moment survives, and the relaxation keeps the starting symmetry unless such an order lowers it. All this is at 0 K, for perfectly ordered crystals, without zero-point energy, spin–orbit coupling or a Hubbard U.", "caveats": ["Spin–orbit coupling, which is left out, may narrow this gap. In our tests on 266 insulators with bismuth, pooled over methods from PBE and r²SCAN to hybrids and G₀W₀, it took 0.45 eV off the gap in the median, and up to 1.7."]}, "values": {"volume_Å3_per_atom": 14.97, "density_g_per_cm3": 7.39, "formation_energy_eV_per_atom": -0.818, "band_gap_eV": 2.32, "least_direct_gap_eV": 2.54, "magnetic_order": "none"}, "structure": {"cell": {"a": 5.65, "b": 11.1, "c": 5.73}, "sites": [["Bi", "4a", 0.015, 0.1104, 0], ["I", "4a", 0.0015, 0.3686, 0.4786], ["O", "4a", 0.1188, 0.2191, 0.3866], ["O", "4a", 0.1548, 0.7017, 0.2302], ["O", "4a", 0.242, -0.0007, 0.7387], ["O", "4a", 0.2418, 0.4346, 0.1363]], "relaxed_in": "PBE+D3", "starting_structure": "a measured one from the Crystallography Open Database", "before_relaxation": {"space_group": "Pca2_1", "cell": {"a": 5.658, "b": 11.039, "c": 5.748}, "sites": [["Bi", "4a", 0.0209, 0.1104, 0], ["I", "4a", 0.0023, 0.3671, 0.4755], ["O", "4a", 0.1206, 0.2196, 0.3801], ["O", "4a", 0.152, 0.7021, 0.2179], ["O", "4a", 0.2336, 0.0032, 0.7279], ["O", "4a", 0.2474, 0.4328, 0.1276]]}}, "measured": ["Measured at an unlisted temperature: a = 5.658 Å, b = 11.039 Å and c = 5.748 Å (Nguyen et al., Journal of the American Chemical Society, 2011; COD 4106584). The relaxed volume is 0.1% larger. In the measured cell, the relaxed fractional coordinates put every atom within 0.07 Å of its measured place."], "notes_on_the_results": {"notes": ["Relaxed BiO(IO₃): space group Pca2_1, 24 atoms in the primitive cell, 14.97 Å³ per atom, 7.39 g/cm³", "Neighbours: Bi has 7 O at 2.30 to 2.77 Å [1 more O at 3.20 Å]. I has 5 O (3 at 1.86, 1 at 2.50 and 1 at 2.54 Å) [IO₃ trigonal pyramid]. O1 has 1 I at 1.86 Å and 2 Bi at 2.48 and 2.59 Å. O2 has 1 I at 1.86 Å and 1 Bi at 2.77 Å (I–O–Bi 126°). O3 has 4 Bi at 2.30 to 2.47 Å. O4 has 2 I at 1.86 and 2.50 Å (134° apart). The shortest Bi–Bi distance is 3.74 Å.", "The strongest bonds, judged by their lengths, form layers, and the shortest contact between those is I–O at 2.73 Å.", "Formation energy: −0.818 eV per atom, from rhombohedral Bi (space group R-3m), solid I₂ (space group Cmce) and O₂ molecules.", "Magnetism: no moments survive from a start with parallel spins.", "Band gap (PBE+D3): 2.32 eV, indirect, from a point near k = (0.39, 0.49, 0) to the zone-boundary point k = (0, 0.5, 0). The least direct gap is 2.54 eV, at a point near k = (0.06, 0.5, 0). Spin–orbit coupling, which is left out, may narrow this gap. In our tests on 266 insulators with bismuth, pooled over methods from PBE and r²SCAN to hybrids and G₀W₀, it took 0.45 eV off the gap in the median, and up to 1.7. Here k is in the reciprocal axes of the conventional cell."]}, "run_times": {"this_calculation": ["PBE+D3 single point (24 atoms, 24 k-points, spin-polarised): 21 s on 4 vCPUs (AMD EPYC).", "PBE+D3 relaxation (24 atoms, 24 k-points, 9 steps): 38 s on 4 vCPUs (AMD EPYC).", "PBE+D3 relaxation (24 atoms, 120 k-points, 2 steps): 10 s on 16 vCPUs (AMD EPYC).", "PBE+D3 single point with band energies, 3 runs (24 atoms, 24 k-points): from 12 s (bands at 61 k-points) to 22 s (bands at 53 k-points) on 16 vCPUs, summing to 52 s.", "s-dftd3, D3 dispersion energies at several volumes (24 atoms): 1 s on 4 vCPUs (AMD EPYC).", "Together these used 21 vCPU-minutes."]}}